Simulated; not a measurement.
{"formula": "CaAg2ZnF8", "space_group": "P-1", "property": "effective masses", "method": {"name": "r²SCAN without spin–orbit coupling or phonons, as the bare bands' conductivity masses, averaged over each edge's carriers at 300 K", "program": "The DFT code and BoltzTraP2 26.3.1", "known_error": "We have no test on magnets or on bands as narrow as its electrons' and holes', whose masses depend strongly on the functional, and whose real carriers often hop as small polarons."}, "notes": ["A carrier's mass is the harmonic mean over directions.", "The distance to the next band is the least at one k-point, among the states within 0.1 eV of the edge.", "The moments are held in their order, which a real crystal may have lost at 300 K. Another order, even of nearly the same energy, can halve or double a heavy mass.", "The remaining notes are on the crystal's structure and ground state.", "r²SCAN can choose the wrong magnetic order, or give one to a crystal that really has none."], "caution": "Some of these results are doubtful; see the notes after them.", "structure": {"cell": {"a": 4.953, "b": 4.991, "c": 6.961, "alpha": 85.97, "beta": 86.69, "gamma": 87.41}, "sites": [["Ag", "2i", 0.4889, 0.4889, 0.2632], ["Ca", "1a", 0, 0, 0], ["Zn", "1b", 0, 0, 0.5], ["F", "2i", 0.1821, 0.8012, 0.732], ["F", "2i", 0.1847, 0.8038, 0.2732], ["F", "2i", 0.2843, 0.267, 0.4855], ["F", "2i", 0.3189, 0.2993, 0.9709]], "relaxed_in": "r²SCAN", "starting_structure": "a calculated one from the Alexandria database"}, "values": {"electron_mass_mₑ": 12, "electron_masses_by_direction_mₑ": {"at 4° from [01−1]": 7.4, "at 18° from [1−1−1]": 11, "at 19° from a": 37}, "electron_density_of_states_mass_mₑ": 10, "effective_density_of_conduction_states_at_300_K_per_cm3": 8.1e+20, "distance_to_the_next_conduction_band_of_its_spin_eV": 0.07, "hole_mass_mₑ": 7.1, "hole_masses_by_direction_mₑ": {"at 15° from the normal to the ac plane": 4.5, "at 14° from a": 6.4, "at 17° from c": 21}, "hole_density_of_states_mass_mₑ": 9.1, "effective_density_of_valence_states_at_300_K_per_cm3": 6.9e+20, "distance_to_the_next_valence_band_of_its_spin_eV": 0.06}, "ground_state": {"method": "r²SCAN", "program": "dft", "energy_above_hull_meV_per_atom": 57, "magnetic_order": "antiferromagnetic"}, "notes_on_the_results": {"notes": ["The gap of these bands, 1.07 eV, is well under HSE06's, 2.86, so their edges may be other states than the real ones, or have other shapes.", "The magnetic cell is twice as large as the crystal's primitive cell. That folds the bands, so the next band can be the same one, brought from another wavevector.", "The remaining notes are on the crystal's structure and ground state.", "Without a U, the gap in r²SCAN of a compound with moments on an open d shell can be several times too narrow."]}, "run_times": {"this_property": ["r²SCAN single point with band energies, 6 runs (24 atoms, 120 k-points, spin-polarised): from 19 s (bands at 2 k-points) to 1.8 min (bands at 320 k-points) on 16 vCPUs (AMD EPYC), summing to 5.7 min.", "BoltzTraP2, band interpolation and Boltzmann transport (24 atoms, 12 bands, 371 irreducible k-points): 6 s on 4 vCPUs (AMD EPYC).", "Together these used 91 vCPU-minutes."]}}